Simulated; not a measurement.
{"formula": "Nb2C", "space_group": "Pnma", "property": "relaxed structure and ground state", "method": {"name": "PBEsol", "program": "dft", "in_general": "The crystal is relaxed with density functional theory in a plane-wave PAW code, using PBEsol, a GGA functional, with spin. DFT starts from a learned potential's guess (PET-MAD or PET-OMat) where that lies near the starting structure, and from the starting structure too where the guess goes far. A few collinear magnetic orders are tried wherever a moment survives, and the relaxation keeps the starting symmetry unless such an order lowers it. All this is at 0 K, for perfectly ordered crystals, without zero-point energy, spin–orbit coupling, a Hubbard U or long-range dispersion forces.", "caveats": ["This is the form with its C ordered in Pnma. Other orderings have been reported."]}, "values": {"volume_Å3_per_atom": 13.77, "density_g_per_cm3": 7.95, "formation_energy_eV_per_atom": -0.557, "band_gap_eV": 0.0, "magnetic_order": "none"}, "structure": {"cell": {"a": 10.866, "b": 3.074, "c": 4.948}, "sites": [["Nb", "4c", 0.0451, 0.25, 0.2459], ["Nb", "4c", 0.2039, 0.25, 0.7366], ["C", "4c", 0.3753, 0.25, 0.4916]], "relaxed_in": "PBEsol", "starting_structure": "a calculated one from the Materials Project", "before_relaxation": {"space_group": "Pnma", "cell": {"a": 11.036, "b": 3.106, "c": 4.992}, "sites": [["Nb", "4c", 0.0463, 0.25, 0.2464], ["Nb", "4c", 0.203, 0.25, 0.7335], ["C", "4c", 0.3755, 0.25, 0.4896]]}}, "notes_on_the_results": {"notes": ["Relaxed Nb₂C: space group Pnma, 12 atoms in the primitive cell, 13.77 Å³ per atom, 7.95 g/cm³", "Neighbours: Nb1 has 3 C (2 at 2.17 and 1 at 2.19 Å) and 12 Nb at 2.98 to 3.13 Å. Nb2 has 3 C (2 at 2.17 and 1 at 2.22 Å) and 12 Nb at 2.98 to 3.13 Å. C has 6 Nb (4 at 2.17, 1 at 2.19 and 1 at 2.22 Å) [CNb₆ octahedron].", "Formation energy: −0.557 eV per atom, from bcc Nb (space group Im-3m) and graphite (space group P6_3/mmc).", "Magnetism: no moments. No lower state came from starting with parallel spins.", "Band gap (PBEsol): none, as the valence and conduction bands overlap, by at least 0.64 eV. The density of states at the Fermi level, averaged over about 0.1 eV, is 0.28 per eV per atom."]}, "run_times": {"this_calculation": ["PBEsol single point, 5 runs (12 atoms): from 11 s (216 k-points, light settings) to 22 s (576 k-points) on 4 vCPUs (Intel Xeon), summing to 87 s.", "PBEsol relaxation (12 atoms, 240 k-points, 6 steps): 11 s on 16 vCPUs (AMD EPYC).", "PBEsol single point with band energies, 2 runs (12 atoms, 264 k-points): 8 s (bands at 258 k-points) and 16 s (bands at 768 k-points) on 16 vCPUs (AMD EPYC).", "PBEsol single point with band energies, 2 runs (12 atoms, 264 k-points): 12 s (bands at 15 k-points) and 18 s (bands at 47 k-points) on 4 vCPUs (Intel Xeon).", "Together these used 17 vCPU-minutes."]}}